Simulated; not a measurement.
{"material": "amorphous SiO₂/largely crystalline HfO₂ with an oxide layer of 75% In and 25% Ti", "family": "dipole layers between amorphous silica and largely crystalline hafnia", "design": {"dopant": "In", "codopant": "Ti", "share": 25}, "added_cations_1e14_per_cm2": {"In": 5.44, "Ti": 1.81}, "method": "Learned potentials made this structure. NEP89 quenched the two films, and PET-MAD relaxed them, and then, with every mass set to 25 u, melted the middle of the stack at 5000 K, held it at 3200 K for 4.5 ps, cooled it to 1400 K in 9 ps and then to 100 K, and relaxed it. r²SCAN at 500 eV (PAW, Γ point, dipole correction) then relaxed it for up to 12 steps, towards 0.12 eV/Å. Atoms tagged 0 stayed where the potentials put them, and those tagged 2 moved as one body. The undoped stacks' and crystalline oxides' values were calculated beforehand in the DFT code, with the same PAW files. A threshold shift is the vacuum step of a blank, which is the same stack with a layer of HfO₂, less this stack's.", "check_against_measurements": "This method missed its check: for six elements, differences between mean shifts were 0.32 V off, where 0.25 was allowed and predicting no change gives 0.44. That supports a large change's direction, and not its size. The other quantities are unchecked. No measured shift was compared for In. Measured with Ti alone, in other stacks: about +0.25 V for 1 nm of its oxide (Maeng et al., Applied Physics Letters 96, 082905, 2010).", "limits": "There is no silicon channel, gate metal or fixed charge, and the layer was put at the interface by hand. The potentials have no explicit long-range electrostatics. PET-MAD's energies favour large dipoles more than r²SCAN's do, so it probably exaggerates differences between layers. The slab's free faces can set its gap. The melt's height is fixed by an assumed volume for each oxide, which the added thickness mostly repeats.", "note": "This is one small glass. Its step scatters from glass to glass by 0.6 to 1.2 V, depending on the layer, so only the mean of many is a prediction. A state's shares are as the DFT code divides it among the atoms, and another division would give other shares.", "zero_of_the_shifts": "The blank only adds HfO₂ to HfO₂, which should shift nothing, yet its vacuum step lies 0.26 ± 0.05 V from that of the stack with no layer, for an unknown cause. So the zero of these shifts is unsure by about that much, and those from the blank were mostly more negative than the measured ones. This layer's mean shift is negative from the blank and positive from the stack with no layer, so the calculation doesn't show which way it moves a threshold.", "threshold_shift_of_all_cells_V": {"mean": -0.043, "standard_error": 0.065, "cells": 127, "mean_from_the_stack_with_no_layer": 0.22}, "r2SCAN": {"vacuum_step_hafnia_less_silica_eV": -1.643, "slab_gap_eV": 3.463, "highest_filled_state_shares": {"O": 0.94, "Si": 0.01, "Hf": 0.02, "Ti": 0.02, "In": 0.02}, "lowest_empty_state_shares": {"O": 0.56, "Si": 0.03, "Hf": 0.03, "Ti": 0.04, "In": 0.34}, "threshold_shift_V": 0.229, "largest_force_left_eV_per_angstrom": 0.108, "dopants": {"In": {"effective_coordination_number": 4.39, "oxygen_bond_angstrom": 2.1, "share_of_its_oxygens_on_Si": 0.33, "share_of_its_oxygens_on_Hf": 0.54}, "Ti": {"effective_coordination_number": 3.89, "oxygen_bond_angstrom": 1.834, "share_of_its_oxygens_on_Si": 0.25, "share_of_its_oxygens_on_Hf": 0.5}}, "Si_O_Si_bridges": 43, "oxygens_on_one_Si": 10, "O_O_bonds": 0}, "structure_from_the_learned_potentials": {"cell_angstrom": [10.5, 10.5, 29.0], "elements": "O O O O O Si Si O Si Si Si O Si Si O O O Si O Si Si O O Si Si Si O O O O O Si O O O O O O O O Si O O O Si O O O O O O O O Si O O O Si Si O Si Si Si O Si O Si O O O O O Hf O O O Hf O Hf O O O O O O O Hf O O O Hf Hf O O O O Hf O O O O O O Hf Hf O Hf O Hf O O Hf O O Hf Hf O O Hf O Hf O Hf O Hf O Hf O O Hf O Hf O O Hf O O O O O O O Hf Hf Ti O O O O O O In O O O In O In O O In Ti O In In", "tags": "101011000000111100101101001100010011001110100001010111001011010010110110211222221212112212212221212111111112222111222112211211122212121221211211111111111111111111111", "positions_angstrom": [[8.516, 8.83, 13.434], [6.463, 9.793, 5.268], [8.234, 6.406, 12.304], [7.145, 3.904, 5.648], [6.343, 4.717, 12.398], [9.35, 0.811, 9.022], [5.062, 9.721, 6.106], [4.737, 3.018, 6.192], [2.286, 0.317, 6.185], [1.471, 7.931, 7.454], [6.609, 5.971, 8.541], [3.157, 4.156, 7.922], [2.453, 5.372, 11.845], [9.319, 7.653, 12.688], [1.182, 8.133, 9.073], [10.088, 2.414, 12.973], [5.326, 6.929, 8.166], [5.747, 4.28, 6.383], [2.68, 6.906, 12.159], [3.699, 2.698, 7.381], [0.449, 8.89, 10.317], [5.352, 2.706, 13.583], [3.79, 0.089, 5.549], [5.068, 3.689, 12.356], [8.681, 3.822, 6.216], [6.807, 9.943, 8.535], [9.953, 10.036, 9.773], [4.076, 9.258, 12.052], [4.597, 8.189, 5.996], [6.177, 4.528, 7.934], [0.676, 4.201, 8.56], [3.968, 2.059, 10.084], [8.748, 3.639, 7.836], [8.982, 10.395, 5.328], [10.376, 6.894, 13.636], [6.666, 6.098, 10.157], [1.889, 9.407, 6.897], [8.011, 6.479, 7.82], [9.807, 2.174, 9.738], [7.715, 0.721, 8.99], [2.148, 4.114, 9.193], [4.516, 2.015, 8.6], [3.71, 4.533, 12.548], [9.978, 0.842, 7.545], [9.97, 1.032, 5.929], [5.452, 10.163, 7.645], [8.366, 7.775, 5.506], [2.477, 2.722, 10.042], [2.732, 6.909, 7.202], [1.535, 9.583, 11.293], [0.962, 0.732, 5.321], [2.597, 1.096, 12.673], [4.077, 0.52, 10.485], [2.565, 10.027, 12.431], [9.45, 2.54, 5.569], [2.49, 1.681, 7.059], [5.705, 7.142, 12.593], [7.912, 9.303, 5.847], [5.225, 10.125, 11.19], [6.185, 9.452, 10.036], [9.066, 6.73, 6.56], [6.702, 6.198, 11.755], [4.341, 6.862, 6.857], [4.889, 5.607, 5.952], [5.756, 1.127, 13.866], [9.337, 5.275, 5.878], [9.711, 3.697, 9.158], [1.864, 9.171, 16.458], [0.046, 7.358, 6.89], [2.478, 5.294, 10.224], [9.217, 4.595, 10.382], [7.828, 9.237, 7.48], [9.65, 9.27, 22.192], [1.646, 5.987, 19.58], [3.666, 2.241, 19.906], [0.262, 0.52, 21.913], [6.981, 7.519, 23.283], [5.83, 2.27, 23.723], [4.39, 2.268, 22.203], [3.022, 9.261, 23.665], [9.932, 7.524, 18.251], [0.577, 5.77, 23.728], [6.4, 4.535, 18.986], [5.83, 5.773, 23.723], [2.468, 3.379, 15.092], [9.551, 2.212, 20.025], [6.982, 4.02, 23.288], [3.02, 5.764, 23.676], [4.189, 9.257, 20.098], [0.263, 4.018, 21.916], [9.647, 2.27, 22.195], [0.298, 9.45, 17.858], [2.984, 0.518, 21.718], [5.51, 4.018, 21.907], [3.021, 2.26, 23.682], [1.185, 4.542, 12.437], [9.648, 5.77, 22.191], [1.204, 3.693, 18.606], [0.578, 2.267, 23.732], [6.864, 7.103, 18.306], [7.026, 9.367, 19.473], [9.893, 8.866, 16.011], [7.164, 1.09, 14.618], [2.919, 4.981, 15.965], [0.109, 5.551, 18.345], [2.431, 9.188, 13.851], [8.174, 0.49, 19.625], [5.511, 7.516, 21.897], [4.393, 5.766, 22.202], [2.987, 7.506, 21.717], [8.269, 2.274, 23.66], [8.35, 7.668, 19.558], [7.043, 9.461, 16.415], [4.208, 5.749, 20.056], [1.73, 7.515, 23.302], [1.728, 4.015, 23.308], [8.238, 4.02, 21.704], [2.821, 6.527, 14.724], [5.352, 5.778, 18.002], [8.237, 0.524, 21.703], [6.978, 0.52, 23.286], [9.179, 5.735, 20.011], [10.437, 2.225, 17.937], [8.269, 9.27, 23.653], [2.89, 4.116, 19.595], [9.525, 9.304, 20.082], [3.072, 0.343, 19.355], [2.985, 4.008, 21.724], [0.579, 9.268, 23.73], [4.394, 9.266, 22.194], [4.514, 0.546, 14.729], [1.73, 0.516, 23.304], [1.752, 9.053, 19.262], [0.266, 7.52, 21.908], [8.017, 3.736, 19.612], [5.83, 9.27, 23.716], [8.27, 5.774, 23.655], [1.132, 5.867, 16.61], [8.24, 7.518, 21.701], [1.411, 0.846, 18.308], [7.013, 2.023, 19.414], [5.508, 0.52, 21.901], [3.956, 7.657, 13.502], [2.999, 7.542, 19.633], [8.17, 8.634, 15.34], [4.086, 10.382, 17.586], [3.647, 4.542, 17.804], [9.999, 7.95, 11.236], [5.981, 0.409, 12.38], [5.008, 2.94, 10.95], [7.775, 6.92, 15.456], [5.714, 8.987, 17.902], [4.54, 8.464, 15.35], [8.397, 4.117, 14.165], [4.157, 7.468, 17.999], [1.552, 2.637, 13.482], [9.22, 4.009, 17.978], [6.887, 5.25, 14.814], [10.333, 2.148, 16.006], [5.189, 5.304, 15.942], [8.873, 2.12, 14.631], [3.562, 9.838, 15.792], [9.35, 0.426, 17.968], [0.992, 7.633, 15.201], [9.548, 4.419, 12.396]]}, "structure_after_r2SCAN": {"cell_angstrom": [10.5, 10.5, 29.0], "elements": "O O O O O Si Si O Si Si Si O Si Si O O O Si O Si Si O O Si Si Si O O O O O Si O O O O O O O O Si O O O Si O O O O O O O O Si O O O Si Si O Si Si Si O Si O Si O O O O O Hf O O O Hf O Hf O O O O O O O Hf O O O Hf Hf O O O O Hf O O O O O O Hf Hf O Hf O Hf O O Hf O O Hf Hf O O Hf O Hf O Hf O Hf O Hf O O Hf O Hf O O Hf O O O O O O O Hf Hf Ti O O O O O O In O O O In O In O O In Ti O In In", "tags": "101011000000111100101101001100010011001110100001010111001011010010110110211222221212112212212221212111111112222111222112211211122212121221211211111111111111111111111", "positions_angstrom": [[8.793, 8.694, 13.395], [6.463, 9.793, 5.268], [8.365, 6.272, 12.273], [7.145, 3.904, 5.648], [6.546, 4.547, 12.362], [9.368, 0.787, 9.032], [5.062, 9.721, 6.106], [4.737, 3.018, 6.192], [2.286, 0.317, 6.185], [1.471, 7.931, 7.454], [6.609, 5.971, 8.541], [3.157, 4.156, 7.922], [2.561, 5.246, 11.879], [9.485, 7.474, 12.605], [1.23, 8.13, 9.059], [10.21, 2.163, 12.747], [5.326, 6.929, 8.166], [5.747, 4.28, 6.383], [2.672, 6.807, 12.156], [3.699, 2.698, 7.381], [0.487, 8.851, 10.302], [5.465, 2.597, 13.555], [3.79, 0.089, 5.549], [5.195, 3.594, 12.336], [8.681, 3.822, 6.216], [6.807, 9.943, 8.535], [9.999, 10.022, 9.787], [4.154, 9.113, 11.956], [4.597, 8.189, 5.996], [6.177, 4.528, 7.934], [0.676, 4.201, 8.56], [3.967, 1.994, 10.079], [8.748, 3.639, 7.836], [8.982, 10.395, 5.328], [10.542, 6.614, 13.47], [6.73, 6.001, 10.134], [1.889, 9.407, 6.897], [8.011, 6.479, 7.82], [9.82, 2.16, 9.727], [7.73, 0.707, 9.003], [2.149, 4.065, 9.193], [4.516, 2.015, 8.6], [3.956, 4.597, 12.519], [9.978, 0.842, 7.545], [9.97, 1.032, 5.929], [5.452, 10.163, 7.645], [8.366, 7.775, 5.506], [2.475, 2.65, 10.018], [2.732, 6.909, 7.202], [1.567, 9.461, 11.331], [0.962, 0.732, 5.321], [2.716, 0.907, 12.68], [4.126, 0.451, 10.446], [2.66, 9.846, 12.428], [9.45, 2.54, 5.569], [2.49, 1.681, 7.059], [5.858, 7.011, 12.489], [7.912, 9.303, 5.847], [5.266, 10.051, 11.154], [6.231, 9.391, 10.006], [9.066, 6.73, 6.56], [6.863, 6.049, 11.715], [4.341, 6.862, 6.857], [4.889, 5.607, 5.952], [5.841, 1.009, 13.845], [9.337, 5.275, 5.878], [9.722, 3.678, 9.146], [2.201, 8.627, 16.392], [0.046, 7.358, 6.89], [2.506, 5.199, 10.259], [9.283, 4.568, 10.399], [7.828, 9.237, 7.48], [10.058, 8.67, 21.925], [2.02, 5.387, 19.345], [4.041, 1.666, 19.676], [0.67, -0.08, 21.646], [7.389, 6.92, 23.016], [6.238, 1.67, 23.455], [4.798, 1.668, 21.936], [3.43, 8.661, 23.398], [10.285, 6.928, 18.023], [0.986, 5.17, 23.461], [6.837, 4.031, 18.832], [6.238, 5.173, 23.455], [2.827, 3.03, 14.97], [9.953, 1.625, 19.756], [7.39, 3.42, 23.021], [3.428, 5.165, 23.409], [4.586, 8.661, 19.832], [0.671, 3.418, 21.649], [10.055, 1.67, 21.928], [0.628, 8.905, 17.744], [3.392, -0.082, 21.45], [5.918, 3.418, 21.64], [3.429, 1.66, 23.414], [1.412, 4.304, 12.53], [10.056, 5.17, 21.924], [1.567, 3.103, 18.347], [0.986, 1.667, 23.465], [7.206, 6.577, 18.061], [7.417, 8.792, 19.259], [10.209, 8.405, 15.901], [7.251, 0.988, 14.604], [3.328, 4.618, 15.789], [0.479, 4.966, 18.105], [2.606, 8.978, 13.835], [8.544, -0.071, 19.348], [5.919, 6.916, 21.63], [4.801, 5.166, 21.935], [3.396, 6.906, 21.45], [8.677, 1.674, 23.393], [8.71, 7.079, 19.302], [7.375, 9.189, 16.366], [4.589, 5.181, 19.801], [2.138, 6.915, 23.035], [2.136, 3.415, 23.041], [8.646, 3.42, 21.436], [3.151, 6.24, 14.629], [5.705, 5.219, 17.874], [8.646, -0.076, 21.436], [7.386, -0.079, 23.019], [9.575, 5.128, 19.753], [10.829, 1.669, 17.581], [8.677, 8.671, 23.386], [3.245, 3.523, 19.338], [9.92, 8.738, 19.779], [3.404, -0.224, 19.178], [3.393, 3.408, 21.457], [0.987, 8.668, 23.462], [4.803, 8.666, 21.927], [4.636, 0.382, 14.713], [2.138, -0.084, 23.037], [2.104, 8.515, 19.151], [0.674, 6.921, 21.641], [8.436, 3.148, 19.35], [6.238, 8.67, 23.449], [8.678, 5.174, 23.388], [1.476, 5.381, 16.409], [8.648, 6.918, 21.434], [1.772, 0.302, 18.076], [7.396, 1.462, 19.137], [5.916, -0.08, 21.634], [4.122, 7.454, 13.373], [3.334, 6.973, 19.384], [8.462, 8.346, 15.258], [4.431, 9.905, 17.449], [4.028, 3.967, 17.586], [10.055, 7.831, 11.135], [6.044, 0.307, 12.35], [5.03, 2.848, 10.945], [7.958, 6.674, 15.229], [6.013, 8.452, 17.717], [4.846, 8.246, 15.156], [8.746, 3.872, 14.146], [4.476, 6.902, 17.746], [1.558, 2.294, 13.624], [9.599, 3.408, 17.675], [7.156, 4.947, 14.637], [10.758, 1.66, 15.579], [5.518, 4.899, 15.799], [9.047, 1.801, 14.406], [3.789, 9.518, 15.689], [9.722, -0.069, 17.685], [1.261, 7.182, 15.056], [9.805, 4.269, 12.353]]}, "run_times": ["melt and quench of 2 cells with the learned potential PET-MAD, 64 runs (165 atoms): 2,012 to 5,506 s each on 4 vCPUs (AMD EPYC, Intel Xeon).", "r²SCAN relaxation, 127 runs (165 atoms): 102 to 1,129 s each on 16 vCPUs (AMD EPYC, Intel Xeon).", "HSE06 single point, 4 runs (165 atoms): 474 to 1,427 s each on 16 vCPUs (AMD EPYC, Intel Xeon)."]}